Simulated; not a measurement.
{"formula": "Bi2Ga2Cr2O9", "space_group": "Pbam", "property": "Bader charges", "method": {"name": "r²SCAN+U (U = 1 eV on Cr), with Bader's analysis of the density", "program": "our DFT code", "known_error": "In our tests on over 100 crystals, our DFT code's and VASP's mean charges of an element differed by 0.01 e in the median, and by about 0.3 e at most, in perchlorates, where our DFT code's match a calculation with all the electrons."}, "notes": ["Sites are numbered by element in the order of the structure's list, and are given only where an element's atoms differ by 0.05 e or more.", "A Bader charge is not an oxidation state: in a salt it's usually smaller, and in an alloy it also counts how the atoms share the space.", "Our own script averages the atoms' charges, and gives any maximum of the density on a bond between two like atoms of a non-metal or metalloid to those atoms.", "The values leave out spin–orbit coupling.", "The remaining notes are on the crystal's structure and ground state.", "In our tests on oxides, the gap in r²SCAN with a U missed measured ones by 0.5 eV on average, and was about as often too wide as too narrow.", "With spin–orbit coupling a gap in r²SCAN+U is usually too narrow, so it needn't be nearer the real one than the gap without.", "r²SCAN+U can choose the wrong magnetic order, or give one to a crystal that really has none."], "caution": "The crystal's structure or ground state is in some doubt; see the notes after the results.", "structure": {"cell": {"a": 7.99, "b": 8.295, "c": 5.909}, "sites": [["Bi", "4g", 0.1746, 0.3301, 0], ["Ga", "4h", 0.1485, 0.6637, 0.5], ["Cr", "4e", 0, 0, 0.2574], ["O", "2d", 0, 0.5, 0.5], ["O", "4g", 0.1468, 0.0708, 0], ["O", "4h", 0.1339, 0.0935, 0.5], ["O", "8i", 0.1302, 0.7935, 0.2435]], "relaxed_in": "r²SCAN+U (U = 1 eV on Cr)", "starting_structure": "a guess, made by putting other elements into another crystal's structure, and relaxing or resizing it with learned potentials"}, "values": {"mean_charges_e": {"Bi": 1.93, "Ga": 1.97, "Cr": 1.88, "O": -1.28}, "charges_of_unlike_sites_e": {"O1": -1.37, "O2": -1.27, "O3": -1.29, "O4": -1.27}, "mean_basin_volumes_Å3": {"Bi": 20.9, "Ga": 8.7, "Cr": 7.6, "O": 13.5}}, "ground_state": {"method": "r²SCAN+U", "program": "our DFT code", "energy_above_hull_meV_per_atom": 0, "magnetic_order": "antiferromagnetic"}, "notes_on_the_results": {"notes": ["The remaining notes are on the crystal's structure and ground state.", "In rougher runs, whose k-points may differ, another magnetic order lies only 2.1 meV per Cr above the one that is given, and has a gap in r²SCAN+U that is about 0.4 eV wider.", "The ground state's band edges weren't searched for again with spin–orbit coupling, so its gap with that may be too wide."]}, "run_times": {"this_property": ["Our DFT code, r²SCAN+U single point with Bader charges (60 atoms, 64 k-points, spin-polarised): 2.0 min on 16 vCPUs (AMD EPYC)."]}}